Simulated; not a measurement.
{"material": "amorphous Sb₂₀Ge₅Se₅₈S₁₇", "family": "selector and phase-change alloys", "design": {"base": "Se", "second": "Sb", "second_percent": 20, "third": "Ge", "third_percent": 5, "fourth": "S", "fourth_percent": 17}, "nominal_atomic_percent": {"Ge": 5.0, "S": 17.0, "Sb": 20.0, "Se": 58.0}, "method": "A learned potential (a NEP) made 4 melts of about 100 atoms at 1400 K. The DFT code then cooled them on r²SCAN+rVV10's own forces, from 1200 to 300 K at 14 K/ps under 0.3 GPa, at Γ, with large-core PAW datasets, a cutoff of 300 eV, a smearing of 0.15 eV, steps of 7 fs and a loose convergence of the electrons. It then relaxed the atoms and the volume at 0 K, with its usual datasets. The load was chosen to bring six trial glasses near their measured densities when a learned potential cooled them. So fast a quench leaves more disorder than a real glass has, and the composition may really crystallise or unmix. The DFT code calculated the cells in r²SCAN+rVV10 at Γ, without spin. A cell counts as relaxed if no force is over 0.15 eV/Å. A learned potential proposes how the ions follow a strain or a field, and directions in which it slides are pinned. That can leave one cell's modulus a fifth too high. The moduli are Voigt's averages, an upper bound. Neighbours are counted within 0.4 Å of the sum of their covalent radii but not across four-membered rings, and their means are over the atoms. The mean bond length averages each kind of bond's median. The formation energy is from the elements' crystals, in the same build and at the same cutoff but on their own k-meshes, with no correction. The electrons' responses are plain r²SCAN's. ε∞ and the Born charges are by perturbation theory, on a shifted 2×2×2 mesh. The spectrum is the DFT code's, of independent electrons on a 2×2×2 mesh, with the empty bands raised by HSE06's shift. Tauc's line is fitted where α is 100,000 to 400,000 per cm. The index is at 1550 nm, from that spectrum alone. The index leaves out the defects' absorption, below the Tauc gap or under 0.25 eV in r²SCAN. From that cut up to the foot of the range of Tauc's fit, or to 0.2 eV above the cut if that is higher, ε₂ is capped by a curve of Tauc's form, (1 − cut/E)², which is scaled to meet the spectrum there, so that ε₂ falls to zero with no step. That shape is a choice. The index's standard error holds the cut and the cap still. A nearly gapless cell's index can be a fifth from the others'. In plain r²SCAN the mean gap of the cells is 1.20 eV at Γ, but 1.14 eV on the spectrum's mesh, so a gap at Γ can overstate a cell's band gap.", "check_against_measurements": "None of these values has been checked against measurements.", "density_g_per_cm3": {"mean": 4.326, "standard_error": 0.031, "cells": 4}, "youngs_modulus_gpa": null, "refractive_index": {"mean": 2.72, "standard_error": 0.032, "cells": 4}, "static_dielectric_constant": {"mean": 13.087, "standard_error": 1.064, "cells": 4}, "tauc_gap_ev": {"mean": 1.606, "standard_error": 0.048, "cells": 4}, "mean_coordination": {"mean": 2.33, "standard_error": 0.013, "cells": 4}, "mean_bond_length_angstrom": {"mean": 2.458, "standard_error": 0.003, "cells": 4}, "formation_energy_ev_per_atom": {"mean": -0.092, "standard_error": 0.002, "cells": 4}, "reuss_lower_bound_on_youngs_modulus_gpa": null, "neighbours": {"Ge": {"S": {"number": 1.15, "median_distance_angstrom": 2.244}, "Se": {"number": 2.85, "median_distance_angstrom": 2.372}}, "S": {"Ge": {"number": 0.338, "median_distance_angstrom": 2.244}, "S": {"number": 0.294, "median_distance_angstrom": 2.05}, "Sb": {"number": 0.794, "median_distance_angstrom": 2.488}, "Se": {"number": 0.618, "median_distance_angstrom": 2.217}}, "Sb": {"S": {"number": 0.675, "median_distance_angstrom": 2.488}, "Se": {"number": 2.4, "median_distance_angstrom": 2.622}}, "Se": {"Ge": {"number": 0.246, "median_distance_angstrom": 2.372}, "S": {"number": 0.181, "median_distance_angstrom": 2.217}, "Sb": {"number": 0.828, "median_distance_angstrom": 2.622}, "Se": {"number": 0.759, "median_distance_angstrom": 2.357}}}, "spectrum": {"note": "Near and below the gap it includes the defect states that so fast a quench leaves. There one cell's transition can dominate, and so coarse a mesh can exaggerate it.", "photon_energy_ev": [0.6, 1.1, 1.6, 2.1, 2.6, 3.1, 3.6, 4.1, 4.6], "epsilon_2": [0.0, 0.0, 0.108, 1.919, 4.584, 7.18, 8.657, 9.343, 8.981]}, "each_cells_hse06_gap_between_levels_at_gamma_ev": [1.255, 1.967, 1.721, 1.689], "hse06_shift_of_the_spectrum_ev": 0.511, "each_cells_refractive_index": [2.742, 2.623, 2.761, 2.753], "notes_on_the_results": {"why_null": "Values of youngs_modulus_gpa and reuss_lower_bound_on_youngs_modulus_gpa that aren't known to be sound are left out.", "remarks": ["HSE06's highest filled and lowest empty levels at Γ may be a defect's.", "HSE06's shift is how much further apart it puts the six levels on each side of the gap, on average, than r²SCAN does.", "Tauc's line is fitted to the cells' mean r²SCAN spectrum of independent electrons, raised by HSE06's shift, where α is 100,000 to 400,000 cm⁻¹.", "The cells that have a spectrum have a mean density of 4.326 g/cm³.", "The index depends on the place and the shape of its cut. With a linear ramp from 0.2 eV below the cut to 0.2 eV above it, in place of the cap, it would be 2.726."]}, "run_times": ["melt and quench on a learned NEP in LAMMPS, and an anneal on PET-MAD-S 1.6, of which only 4 hot melts are used here, 6 runs (100 atoms): 952 to 996 s each on 4 vCPUs (Intel Xeon).", "r²SCAN+rVV10 dynamics in the DFT code, for one of a quench's four stages, 16 runs (100 atoms): 246 to 432 s each on one H100.", "r²SCAN+rVV10 relaxation, 4 runs (100 atoms): 270 to 1,082 s each on 8 vCPUs (Intel Xeon).", "r²SCAN optical spectrum and HSE06 levels in the DFT code, 4 runs (100 atoms): 169 to 264 s each on 16 vCPUs (AMD EPYC, Intel Xeon).", "r²SCAN+rVV10 elastic constants in the DFT code, with the ions' moves proposed by the learned potential PET-MAD-S 1.6, 4 runs (100 atoms): 230 to 481 s each on 16 vCPUs (AMD EPYC, Intel Xeon).", "r²SCAN response to a field in the DFT code, 4 runs (100 atoms): 21 to 36 s each on one H100.", "r²SCAN+rVV10 force constants in the DFT code, along moves proposed by the learned potential PET-MAD-S 1.6, 4 runs (100 atoms): 128 to 441 s each on 16 vCPUs (AMD EPYC, Intel Xeon)."]}